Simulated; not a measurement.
{"formula": "TbTiSi", "space_group": "P4/nmm", "property": "electron–phonon coupling and superconductivity", "method": {"name": "An attempt at harmonic phonons and their coupling to the electrons by linear response in r²SCAN, without spin–orbit coupling, and then at the isotropic Eliashberg equations, with an assumed μ* of 0.13, the conventional value (arXiv:cond-mat/9604124), which we take at the phonons' root mean square energy", "program": "our DFT code", "known_error": "In our tests on 39 superconductors it gave 0.3 to 5.5 times the measured transition temperature, and typically 1.3 times, on 20 its λ was typically 1.5 times the value inferred from experiment, and a few metals that hardly superconduct, or don't, got transitions of up to 12 K, but no crystal in those tests has 4f moments."}, "notes": ["Spin fluctuations are left out, and if they are strong here they would lower the transition, or remove it. The 4f moments of Tb, which would break the pairs and could remove any transition, are left out.", "The remaining notes are on the crystal's structure and ground state.", "Tb is calculated as trivalent, with its 4f electrons held in the core, so their moment and levels are left out. Its PAW file is pslibrary's, regenerated with an added f projector that was set by agreement with VASP.", "r²SCAN can give a metal moments that are too large, or that the real one lacks, and can choose the wrong order."], "caution": "Some of these results are doubtful; see the notes after them.", "values": {"electron_phonon_coupling_lambda": null, "superconducting_temperature_without_4f_moments_K": null}, "structure": {"origin_choice": 2, "cell": {"a": 4.021, "c": 7.707}, "sites": [["Tb", "2c", 0.25, 0.25, 0.3487], ["Ti", "2a", 0.75, 0.25, 0], ["Si", "2c", 0.25, 0.25, 0.7658]], "relaxed_in": "r²SCAN", "starting_structure": "a measured one from the Crystallography Open Database"}, "ground_state": {"method": "r²SCAN", "program": "our DFT code", "energy_above_hull_meV_per_atom": 0, "magnetic_order_without_4f_moments": "ferrimagnetic"}, "notes_on_the_results": {"notes": ["No value is given. The ground state has moments, which a run in PBEsol didn't keep, and this calculation is of the crystal without them.", "The run for the linear response has 2.6 times as many states at the Fermi level as the ground state's, so its coupling could be that of another state. Relaxed again, its volume is 0.5% smaller and its cell's proportions change by 3%. The run's numbers follow all the same. They may be far off.", "Our DFT code relaxed the crystal again in r²SCAN, where its volume is 0.5% smaller and its cell's proportions change by 3%. Linear response gave its harmonic phonons and their coupling to the electrons, on a mesh that stands for a supercell 11 Å wide. The electrons' smearing of 0.4 eV, with which the phonons were calculated, can hide a weak charge-density wave. For the sums over the Fermi surface, the phonons and their coupling were interpolated onto a much denser mesh.", "Coupling: λ = 0.46, with 1.06 states per eV per atom at r²SCAN's Fermi level. The density of states is averaged over much less than 0.1 eV, and a mean over that range differs from it. The phonons that couple have a logarithmic mean of 18.4 meV and a root mean square of 23.0 meV, so λ⟨ω²⟩ = 241 meV². That product goes inversely as the mass of the atoms that move, so it weighs light atoms most, and compares the strength of scattering only between crystals of like masses. The highest phonon is 39.2 meV.", "Phonons under 19.6 meV give half of λ. By wavevector, the 42% of the zone that couples most strongly gives half. The three lowest of the 18 branches give 22%. By the atoms that move, Tb gives 0.17, Ti gives 0.17 and Si gives 0.12.", "Transition: the isotropic Eliashberg equations give 0.79 K with an assumed repulsion of μ* = 0.13 at the phonons' root mean square energy, 1.5 K with 0.10 and 0.34 K with 0.16. McMillan's formula gives 0.94 K, and Allen and Dynes's 0.95 K.", "The anisotropic equations, which let the gap vary over the Fermi surface as it can in a clean crystal, and follow the density of states away from the Fermi level, give 0.98 K. At a quarter of that temperature, the middle 90% of the states at the Fermi level have gaps of 0.106 to 0.196 meV, a spread of 65% of their mean. With a transition under 1 K, that spread is unsure, and isn't among the values.", "The coupling makes the electrons 1 + λ = 1.46 times as heavy, and with that their heat capacity over the temperature is γ = 10.94 mJ/(mol K²) per formula unit. The bands alone give a plasma energy of E = 2.6 eV and a Fermi speed of v = 0.22 × 10⁶ m/s, in the mean over directions. Without defects, the London penetration depth is then ħc√(1 + λ)/E = 92 nm. Mitrović's fit gives a superconducting gap of Δ = 0.12 meV for the isotropic transition, and so a coherence length of ħv/(πΔ(1 + λ)) = 269 nm.", "With an eighth of the points on the mesh for the Fermi surface, λ comes out 9% higher, and the transition 0.5 K higher. That is usually mostly the coarser mesh's own error, and no error bar. The full mesh's density of states is within 3% of the converged one. The phonons' own mesh wasn't refined. At q = (0, 0, 0.5), q = (0.5, 0, 0.5) and q = (0.5, 0.5, 0.5) in the reciprocal axes of the cell that is given, where a distortion would double the primitive cell, the phonons are merely interpolated, so an instability there could be missed."]}, "run_times": {"this_property": ["Our DFT code, r²SCAN single point, 2 runs (6 atoms): 3 s (64 k-points) and 16 s (720 k-points) on 4 vCPUs.", "Our DFT code, r²SCAN relaxation (6 atoms, 294 k-points, 5 steps): 6 s on 4 vCPUs (AMD EPYC 9R45).", "Our DFT code, r²SCAN DFPT electron–phonon coupling with its ground state, Boltzmann resistivity and Eliashberg equations (6 atoms, 216 k-points, 8-point q-mesh, 4,096-point fine k- and q-mesh): 13 min on 16 vCPUs (AMD EPYC).", "Together these used 3.4 vCPU-hours."]}}